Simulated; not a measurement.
{"material": "amorphous Al₅₃La₂₄Zr₁₇Si₆ oxide", "family": "amorphous high-κ oxides", "design": {"base": "Al", "second": "La", "second_percent": 24, "third": "Si", "third_percent": 6, "fourth": "Zr", "fourth_percent": 17, "nitrogen": 0}, "nominal_atomic_percent": {"Al": 20.27, "La": 9.18, "O": 61.76, "Si": 2.29, "Zr": 6.5}, "method": "One cell of this glass, which learned potentials quenched from the melt and DFT then relaxed. One cell's values scatter about the glass's. Springs kept the hot anions from pairing. So fast a quench leaves more disorder than a real glass has, and the composition may really crystallise or unmix. VASP then calculated the cells in r²SCAN+rVV10 at one k-point, without spin. A cell counts as relaxed if no force is over 0.15 eV/Å. A learned potential proposes how the ions follow a strain or a field, and directions in which it slides are pinned. That can leave one cell's modulus a fifth too high. The moduli are Voigt's averages, an upper bound. Neighbours are counted within 1.32 times the cation's usual distance to its three nearest anions, and their means are over the cations. The mean bond length averages each kind of bond's median. The formation energy is from the elements' crystals and molecules, whose runs had their own cutoff and k-meshes, with no correction. The electrons' responses are plain r²SCAN's. The spectrum is of independent electrons on a finer mesh, with the empty bands raised by HSE06's shift. Tauc's line is fitted where α is 30,000 to 200,000 per cm, and no gap is given where it ends well below the cells' lowest transitions. The index is at 633 nm, from ε∞ in a finite field, with that spectrum's dispersion.", "check_against_measurements": {"summary": "Against measurements on dense films and bulk glasses of oxides and oxynitrides, this method's mean error, and its root-mean-square error in a change, were: density 1% low and 5% (45 cases); Young's modulus 18% low and 21% (29 cases); index 1% high and 3% (34 cases); dielectric constant κ 3% low and 37% (76 cases); Tauc gap 13% low and 23% (31 cases, and 1 with no value). Over amorphous materials of all sorts, they were 1% high and 2% for 50 bond lengths, and 1% high and 13% for 53 coordination numbers. No formation energy or thermal conductivity was compared.", "properties": {"density": {"bar": "met", "least_change_taken_as_resolved": "12%"}, "Young's modulus": {"bar": "missed, with an error in a change of 21% (23% among films), against a bar of 11% and 64% for predicting no change", "least_change_taken_as_resolved": "26%"}, "refractive index": {"bar": "missed, with an error in a change of 4.1% among films, against a bar of 3.5% and 19% for predicting no change", "least_change_taken_as_resolved": "7%"}, "dielectric constant κ": {"bar": "missed, with an error in a change of 37% (45% among films), against a bar of 15% and 90% for predicting no change", "least_change_taken_as_resolved": "57%"}, "Tauc gap": {"bar": "missed, with an error in a change of 23%, against a bar of 9% and 39% for predicting no change", "least_change_taken_as_resolved": "26%"}, "mean bond length": {"bar": "missed, with an error in a change of 2.7% among films, against a bar of 2% and 22% for predicting no change", "least_change_taken_as_resolved": "4%"}, "mean coordination number": {"bar": "missed, with an error in a change of 13% (15% among films), against a bar of 10% and 69% for predicting no change", "least_change_taken_as_resolved": "17%"}}}, "atoms_in_the_cell": {"Al": 19, "La": 9, "O": 60, "Si": 3, "Zr": 6}, "density_g_per_cm3": 4.678, "youngs_modulus_gpa": 132.286, "mean_coordination": 5.622, "mean_bond_length_angstrom": 2.113, "formation_energy_ev_per_atom": -3.444, "static_dielectric_constant": 15.127, "refractive_index": 1.896, "tauc_gap_ev": 5.647, "bulk_modulus_gpa": 119.386, "shear_modulus_gpa": 50.286, "electronic_dielectric_constant": 3.511, "hse06_gap_between_levels_at_gamma_ev": 5.666, "failures": [], "structure_from_the_learned_potential": {"cubic_cell_side_angstrom": 10.607, "positions_angstrom": {"Al": [[2.482, 8.089, 4.1], [10.514, 4.283, 9.049], [6.873, 4.18, 4.632], [8.26, 6.266, 6.495], [2.696, 6.231, 6.452], [8.047, 10.31, 4.306], [0.238, 8.522, 5.559], [3.421, 2.091, 9.147], [6.102, 7.227, 0.855], [0.998, 5.97, 0.631], [1.486, 2.682, 0.875], [5.872, 1.244, 5.257], [1.789, 3.231, 6.76], [4.016, 2.304, 2.978], [4.682, 5.827, 2.869], [7.349, 7.383, 9.034], [2.464, 8.507, 0.811], [9.397, 3.781, 2.681], [1.138, 0.09, 9.97]], "La": [[9.433, 2.617, 5.834], [6.358, 3.7, 7.933], [5.417, 10.123, 9.602], [0.738, 0.553, 3.324], [1.769, 4.464, 3.69], [4.855, 9.775, 2.8], [8.732, 10.153, 7.472], [2.776, 0.097, 6.559], [9.039, 9.17, 0.879]], "O": [[2.055, 6.605, 8.069], [1.158, 1.846, 5.85], [10.535, 7.915, 3.889], [9.484, 9.769, 5.307], [1.033, 0.887, 0.922], [4.665, 4.833, 9.264], [8.767, 4.169, 9.494], [6.829, 9.001, 4.136], [4.056, 8.804, 8.005], [5.644, 7.479, 2.665], [2.301, 2.291, 2.581], [4.079, 8.672, 4.836], [8.253, 1.983, 8.101], [10.44, 2.775, 3.719], [1.591, 9.658, 4.861], [9.765, 7.184, 6.737], [4.242, 4.046, 2.752], [5.191, 1.89, 1.675], [1.182, 4.416, 1.395], [2.598, 0.534, 9.11], [4.404, 6.512, 6.918], [2.373, 8.946, 2.509], [1.709, 7.278, 5.509], [5.077, 5.741, 1.108], [7.384, 5.998, 7.98], [4.179, 1.258, 4.367], [0.597, 9.251, 7.33], [3.006, 2.978, 10.601], [10.083, 5.292, 3.651], [6.871, 8.807, 7.931], [5.17, 2.107, 9.406], [1.12, 8.941, 10.27], [8.852, 0.122, 2.745], [6.544, 0.756, 3.585], [7.633, 0.712, 0.179], [9.173, 2.47, 1.377], [6.904, 3.686, 0.43], [6.818, 8.891, 0.845], [10.567, 7.071, 1.565], [5.287, 0.016, 6.462], [0.258, 3.874, 7.412], [7.064, 7.175, 5.562], [8.24, 7.146, 2.967], [10.059, 0.262, 9.419], [8.115, 4.622, 5.845], [9.018, 4.981, 1.466], [9.011, 8.17, 9.271], [7.785, 3.294, 3.414], [7.719, 0.885, 5.661], [5.976, 3.023, 5.623], [5.613, 7.533, 9.728], [2.442, 4.601, 5.903], [3.133, 6.453, 3.435], [3.17, 2.578, 7.536], [0.412, 2.867, 9.95], [6.175, 5.621, 3.917], [2.552, 6.81, 0.219], [0.197, 5.859, 9.684], [3.998, 9.316, 0.534], [7.525, 6.366, 0.029]], "Si": [[8.07, 4.844, 0.23], [9.851, 6.77, 3.025], [6.874, 7.319, 3.89]], "Zr": [[4.84, 3.776, 0.509], [3.911, 6.702, 9.017], [7.36, 1.688, 1.99], [0.29, 7.662, 8.488], [9.081, 1.943, 9.959], [5.336, 8.478, 6.453]]}}, "structure_relaxed_by_dft": {"cubic_cell_side_angstrom": 10.599, "positions_angstrom": {"Al": [[2.493, 8.089, 4.107], [10.495, 4.283, 9.031], [6.866, 4.168, 4.619], [8.254, 6.266, 6.486], [2.696, 6.228, 6.453], [8.052, 10.315, 4.291], [0.242, 8.518, 5.56], [3.418, 2.091, 9.148], [6.083, 7.235, 0.853], [0.976, 5.953, 0.634], [1.473, 2.673, 0.873], [5.862, 1.23, 5.258], [1.788, 3.234, 6.756], [4.013, 2.293, 2.972], [4.676, 5.822, 2.87], [7.346, 7.377, 9.029], [2.456, 8.477, 0.83], [9.402, 3.783, 2.668], [1.145, 0.077, 9.96]], "La": [[9.423, 2.607, 5.824], [6.327, 3.697, 7.913], [5.41, 10.126, 9.595], [0.733, 0.549, 3.334], [1.777, 4.453, 3.689], [4.864, 9.768, 2.793], [8.733, 10.142, 7.457], [2.781, 0.108, 6.551], [9.018, 9.161, 0.883]], "O": [[2.051, 6.587, 8.072], [1.155, 1.855, 5.839], [10.51, 7.922, 3.896], [9.507, 9.81, 5.292], [1.022, 0.876, 0.918], [4.656, 4.835, 9.262], [8.755, 4.163, 9.493], [6.851, 8.999, 4.111], [4.044, 8.783, 8.018], [5.637, 7.47, 2.668], [2.298, 2.284, 2.577], [4.094, 8.663, 4.836], [8.238, 1.974, 8.092], [10.424, 2.766, 3.712], [1.607, 9.65, 4.863], [9.752, 7.204, 6.727], [4.244, 4.038, 2.754], [5.186, 1.875, 1.671], [1.142, 4.395, 1.398], [2.615, 0.525, 9.114], [4.403, 6.515, 6.918], [2.368, 8.945, 2.517], [1.711, 7.279, 5.512], [5.058, 5.749, 1.106], [7.384, 5.993, 7.973], [4.177, 1.235, 4.354], [0.611, 9.249, 7.318], [3.001, 2.974, 0.002], [10.092, 5.289, 3.647], [6.869, 8.806, 7.928], [5.169, 2.103, 9.395], [1.129, 8.918, 10.255], [8.862, 0.13, 2.731], [6.549, 0.758, 3.581], [7.627, 0.711, 0.171], [9.172, 2.481, 1.361], [6.894, 3.693, 0.453], [6.796, 8.901, 0.858], [10.568, 7.082, 1.563], [5.272, 0.014, 6.474], [0.253, 3.883, 7.393], [7.055, 7.181, 5.556], [8.234, 7.133, 2.948], [10.064, 0.249, 9.399], [8.105, 4.625, 5.827], [9.017, 4.995, 1.468], [8.999, 8.165, 9.266], [7.778, 3.295, 3.396], [7.705, 0.879, 5.657], [5.966, 3.012, 5.607], [5.619, 7.533, 9.714], [2.454, 4.598, 5.902], [3.126, 6.449, 3.435], [3.165, 2.574, 7.534], [0.42, 2.862, 9.924], [6.168, 5.616, 3.918], [2.537, 6.782, 0.232], [0.187, 5.856, 9.674], [4.003, 9.252, 0.537], [7.513, 6.371, 0.037]], "Si": [[8.062, 4.848, 0.233], [9.847, 6.77, 3.021], [6.874, 7.315, 3.878]], "Zr": [[4.834, 3.783, 0.512], [3.894, 6.714, 9.042], [7.36, 1.695, 1.978], [0.297, 7.669, 8.494], [9.083, 1.934, 9.94], [5.326, 8.449, 6.465]]}}, "run_times": ["melt and quench on the learned potential PET-MAD-S 1.6 (with VASP's single points, to correct its pressure), 6 runs (97 to 102 atoms): 4,045 to 5,597 s each on 4 vCPUs (AMD EPYC).", "r²SCAN+rVV10 relaxation in VASP, 6 runs (97 to 102 atoms): 244 to 620 s each on 16 vCPUs (AMD EPYC, Intel Xeon).", "r²SCAN response to a field in VASP, 4 runs (97 to 102 atoms): 1,437 to 2,165 s each on 16 vCPUs (AMD EPYC, Intel Xeon).", "r²SCAN+rVV10 force constants in VASP, 4 runs (97 to 102 atoms): 767 to 1,115 s each on 16 vCPUs (AMD EPYC).", "r²SCAN+rVV10 elastic constants in VASP, 6 runs (97 to 102 atoms): 707 to 2,250 s each on 16 vCPUs (AMD EPYC, Intel Xeon).", "HSE06 levels in VASP, 4 runs (97 to 102 atoms): 121 to 238 s each on 16 vCPUs (AMD EPYC).", "r²SCAN optical spectrum in VASP, 4 runs (97 to 102 atoms): 516 to 1,656 s each on 16 vCPUs (AMD EPYC, Intel Xeon)."]}